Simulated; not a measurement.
{"formula": "SrC2", "space_group": "I4/mmm", "property": "orbital make-up of the electronic states", "method": {"name": "r²SCAN, with Löwdin's projections of the states", "program": "our DFT code", "known_error": "In our tests on 61 crystals, our DFT code and VASP agreed within 0.05 eV on a centre and 1 point on a share nine times in ten, but another choice of orbitals often changes a share by 10 to 60% of itself, and typically moves a centre by 0.1 eV, or by 0.3 for an early metal's d and 0.7 for a metal's p."}, "notes": ["Our DFT code projects the states on free atoms' orbitals, made orthogonal by Löwdin's method, and our own script averages over energy, so counts and shares are approximate.", "A shell's centre is the mean energy of the middle 80% of its filled states, over all its element's atoms, and its marks are the means around their 10% and 90% points. Its count includes its share of the bonds, so a formally empty shell has one too.", "Energies are from the valence-band top, and states are counted down to −17 eV. A shell may have gaps between its marks, so its centre is a mean and needn't be a level. Weight in a distant band can pull a mark far out, and the centre too.", "The shares of the highest filled and the lowest empty state are means over any states that are degenerate with them. Those within 0.3 eV can differ, since a flatter band nearby can outweigh that state.", "The rest of the states lies in shells that aren't named, such as most elements' outer s, or in no orbital, as between the atoms. Most metals' empty p shells aren't projected on, so their neighbours' counts and shares take in part of that weight.", "The empty d shell of Sr is projected on for the shares, and not for the counts.", "The d shell of Sr is wide enough to take in part of the neighbours' states, so its weight in the filled states can be too high.", "The remaining notes are on the crystal's structure and ground state.", "The gap in r²SCAN is typically 20 to 30% too narrow, by our tests."], "values": {"filled_shells": {"C 2p": {"electrons_per_atom": 3.3, "centre_eV": -1.8, "lower_mark_eV": -7.3, "upper_mark_eV": -0.4}}, "shares_within_0.3_eV_of_the_valence_band_top_percent": {"C 2p": 69, "Sr 4d": 15, "the rest": 17}, "shares_within_0.3_eV_of_the_conduction_band_bottom_percent": {"Sr 4d": 64, "C 2p": 35, "the rest": 1}, "shares_of_the_highest_filled_state_percent": {"C 2p": 68, "Sr 4d": 20, "the rest": 12}, "shares_of_the_lowest_empty_state_percent": {"Sr 4d": 66, "C 2p": 34}}, "structure": {"cell": {"a": 4.101, "c": 6.806}, "sites": [["Sr", "2a", 0, 0, 0], ["C", "4e", 0, 0, 0.408]], "relaxed_in": "r²SCAN", "starting_structure": "a calculated one from the Materials Project"}, "ground_state": {"method": "r²SCAN", "program": "our DFT code", "energy_above_hull_meV_per_atom": 11, "magnetic_order": "none"}, "run_times": {"this_property": ["Our DFT code, r²SCAN single point with density of states, 2 runs (3 atoms, 8×8×8 k-mesh, 16×16×16 k-mesh for the density of states): 6 to 7 s each on 4 vCPUs (AMD EPYC).", "Of these, the runs added for the analysis of the shells (methods run: r²SCAN) used 24 vCPU-seconds.", "Of these, the runs added for the analysis of the band edges (methods run: r²SCAN) used 28 vCPU-seconds.", "A calculation may also rest on runs that weren't added for it."]}}